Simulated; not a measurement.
{"formula": "Ca2SnBi2", "space_group": "P6_3/mmc", "property": "Mössbauer parameters", "of": {"nucleus": "119Sn"}, "method": {"name": "r²SCAN+rVV10", "program": "dft", "known_error": "In our tests its isomer shifts missed 27 measured ones by 0.12 mm/s on average, and its splittings were typically a quarter off, and too large for tin(II)."}, "notes": ["The parameters are for atoms at rest. Velocities are for the γ ray of 23.87 keV. The splitting has the sign of eQVzz, for the excited level's tabulated quadrupole moment Q of −132 mb (Stone, IAEA, INDC(NDS)-0833, 2021).", "The isomer shift is against CaSnO₃ or SnO₂, from the density at the nucleus by a straight line that is fitted to the measured shifts of 27 sites. How well it ranks similar crystals hasn't been tested.", "Spin–orbit coupling is left out, which can move the gradients at and beside Sn and Bi. In our tests it moved some heavy elements' by next to nothing, and Bi's in Bi₂Se₃ by over half."], "structure": {"cell": {"a": 5.163, "c": 13.856}, "sites": [["Ca", "4f", "1/3", "2/3", 0.6], ["Sn", "2b", 0, 0, 0.25], ["Bi", "2a", 0, 0, 0], ["Bi", "2c", "1/3", "2/3", 0.25]], "relaxed_in": "r²SCAN+rVV10", "starting_structure": "a calculated one from the Alexandria database"}, "values": {"sites": {"Sn": {"isomer_shift_mm_per_s": 2.65, "quadrupole_splitting_mm_per_s": -0.33, "Vzz_1e21_V_per_m2": 4.04, "asymmetry": 0, "Vzz_axis": "along c"}}}, "ground_state": {"method": "r²SCAN+rVV10", "program": "dft", "energy_above_hull_meV_per_atom": 104, "magnetic_order": "none"}, "notes_on_the_results": {"notes": ["At Sn, a coarser mesh of k-points changes the quadrupole splitting by 0.04 mm/s.", "By Löwdin's projections, Sn's valence shell holds 1.60 s and 2.61 p electrons, of which the p orbital along the axis of Vzz holds 0.87 electrons, and the two across it 0.87 each on average. These counts move charge from anions to cations, so they compare only between sites with like neighbours, and to about 0.03 electron. In our tests an imbalance of under 0.2 electron followed the gradient poorly. In a few test crystals an s electron was worth about +3.6 mm/s of shift, and a p electron −0.4.", "The remaining notes are on the crystal's structure and ground state.", "Spin–orbit coupling takes the ground state's density of states at the Fermi level from 0.19 to 0.14 per eV per atom."]}, "run_times": {"this_property": ["r²SCAN+rVV10 single point with electric field gradients, 2 runs (10 atoms): 9 s (735 k-points) and 18 s (1,536 k-points) on 16 vCPUs (AMD EPYC).", "r²SCAN+rVV10 single point (10 atoms, 400 k-points): 31 s on 4 vCPUs (AMD EPYC).", "Together these used 9.3 vCPU-minutes."]}}